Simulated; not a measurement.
{"material": "amorphous Al₆₅La₃₅ oxide", "family": "amorphous high-κ oxides", "design": {"base": "Al", "second": "La", "second_percent": 35, "third": null, "third_percent": 0, "fourth": null, "fourth_percent": 0, "nitrogen": 0}, "nominal_atomic_percent": {"Al": 26.0, "La": 14.0, "O": 60.0}, "method": "One cell of this glass, which learned potentials quenched from the melt and DFT then relaxed. One cell's values scatter about the glass's. Springs kept the hot anions from pairing. So fast a quench leaves more disorder than a real glass has, and the composition may really crystallise or unmix. VASP then calculated the cells in r²SCAN+rVV10 at one k-point, without spin. A cell counts as relaxed if no force is over 0.15 eV/Å. A learned potential proposes how the ions follow a strain or a field, and directions in which it slides are pinned. That can leave one cell's modulus a fifth too high. The moduli are Voigt's averages, an upper bound. Neighbours are counted within 1.32 times the cation's usual distance to its three nearest anions, and their means are over the cations. The mean bond length averages each kind of bond's median. The formation energy is from the elements' crystals and molecules, whose runs had their own cutoff and k-meshes, with no correction. The electrons' responses are plain r²SCAN's. The spectrum is of independent electrons on a finer mesh, with the empty bands raised by HSE06's shift. Tauc's line is fitted where α is 30,000 to 200,000 per cm, and no gap is given where it ends well below the cells' lowest transitions. The index is at 633 nm, from ε∞ in a finite field, with that spectrum's dispersion.", "check_against_measurements": {"summary": "Against measurements on dense films and bulk glasses of oxides and oxynitrides, this method's mean error, and its root-mean-square error in a change, were: density 1% low and 5% (45 cases); Young's modulus 18% low and 21% (29 cases); index 1% high and 3% (34 cases); dielectric constant κ 3% low and 37% (76 cases); Tauc gap 13% low and 23% (31 cases, and 1 with no value). Over amorphous materials of all sorts, they were 1% high and 2% for 50 bond lengths, and 1% high and 13% for 53 coordination numbers. No formation energy or thermal conductivity was compared.", "properties": {"density": {"bar": "met", "least_change_taken_as_resolved": "12%"}, "Young's modulus": {"bar": "missed, with an error in a change of 21% (23% among films), against a bar of 11% and 64% for predicting no change", "least_change_taken_as_resolved": "26%"}, "refractive index": {"bar": "missed, with an error in a change of 4.1% among films, against a bar of 3.5% and 19% for predicting no change", "least_change_taken_as_resolved": "7%"}, "dielectric constant κ": {"bar": "missed, with an error in a change of 37% (45% among films), against a bar of 15% and 90% for predicting no change", "least_change_taken_as_resolved": "57%"}, "Tauc gap": {"bar": "missed, with an error in a change of 23%, against a bar of 9% and 39% for predicting no change", "least_change_taken_as_resolved": "26%"}, "mean bond length": {"bar": "missed, with an error in a change of 2.7% among films, against a bar of 2% and 22% for predicting no change", "least_change_taken_as_resolved": "4%"}, "mean coordination number": {"bar": "missed, with an error in a change of 13% (15% among films), against a bar of 10% and 69% for predicting no change", "least_change_taken_as_resolved": "17%"}}}, "atoms_in_the_cell": {"Al": 26, "La": 14, "O": 60}, "density_g_per_cm3": 4.761, "youngs_modulus_gpa": 116.88, "mean_coordination": 5.65, "mean_bond_length_angstrom": 2.16, "formation_energy_ev_per_atom": -3.459, "bulk_modulus_gpa": 113.91, "shear_modulus_gpa": 43.973, "failures": [], "structure_from_the_learned_potential": {"cubic_cell_side_angstrom": 10.804, "positions_angstrom": {"Al": [[0.312, 0.896, 2.943], [7.034, 8.14, 10.006], [10.59, 6.569, 2.895], [7.937, 3.857, 1.282], [0.136, 4.158, 0.85], [9.762, 9.074, 1.995], [5.424, 2.992, 10.636], [9.188, 10.358, 9.705], [7.298, 5.559, 9.601], [2.88, 6.257, 1.482], [2.956, 3.093, 6.529], [0.304, 7.552, 7.695], [3.996, 0.773, 1.971], [10.036, 6.947, 10.42], [5.055, 4.208, 7.891], [3.048, 6.308, 6.707], [2.44, 2.558, 0.963], [9.358, 4.462, 3.962], [4.631, 6.719, 4.009], [10.105, 2.038, 10.109], [8.522, 1.65, 4.577], [4.778, 8.841, 1.076], [7.453, 9.883, 7.499], [2.76, 0.649, 4.781], [4.249, 7.238, 9.235], [2.573, 9.296, 7.124]], "La": [[7.5, 2.415, 8.027], [5.691, 3.474, 3.854], [2.019, 4.171, 3.657], [0.256, 0.742, 7.312], [2.231, 4.565, 9.463], [2.165, 8.686, 3.688], [7.37, 6.199, 6.442], [4.651, 0.172, 8.787], [7.545, 0.532, 1.457], [10.403, 4.477, 7.055], [1.698, 9.698, 10.612], [7.309, 6.865, 2.506], [9.482, 8.97, 5.296], [5.794, 10.099, 4.7]], "O": [[10.713, 8.3, 3.515], [3.113, 4.704, 5.838], [4.243, 8.915, 10.118], [2.286, 10.478, 8.384], [9.659, 7.01, 6.852], [9.82, 2.5, 8.373], [8.282, 9.266, 3.041], [9.043, 0.496, 5.776], [3.176, 8.216, 1.619], [3.406, 7.206, 5.172], [6.1, 5.888, 4.475], [8.194, 4.862, 8.202], [4.067, 5.638, 8.076], [6.06, 6.903, 9.107], [0.009, 0.349, 9.751], [6.341, 8.096, 0.794], [4.016, 2.81, 7.873], [9.929, 7.347, 1.372], [3.31, 6.373, 10.528], [5.318, 10.517, 1.512], [3.708, 3.175, 10.609], [1.046, 0.363, 4.534], [0.136, 4.506, 4.868], [6.036, 4.16, 9.402], [6.154, 4.048, 6.567], [9.098, 6.307, 4.067], [8.482, 1.126, 10.128], [1.361, 2.837, 7.154], [0.36, 10.238, 1.906], [6.346, 0.37, 7.026], [3.96, 2.485, 2.344], [9.161, 9.971, 7.974], [5.305, 8.223, 3.361], [2.867, 0.753, 0.633], [9.423, 1.355, 3.09], [8.696, 3.3, 5.27], [0.915, 2.793, 10.602], [10.37, 4.801, 2.421], [0.002, 5.377, 10.327], [3.351, 2.221, 5.082], [7.466, 5.346, 0.55], [9.388, 3.183, 0.567], [1.991, 4.524, 1.207], [4.085, 5.648, 2.709], [7.205, 8.697, 6.185], [0.933, 8.854, 6.613], [3.416, 10.23, 5.904], [1.409, 6.158, 7.502], [3.577, 10.719, 3.429], [6.828, 1.34, 3.981], [1.271, 2.241, 2.388], [5.937, 1.574, 9.765], [0.255, 8.011, 9.415], [8.427, 7.091, 9.748], [6.503, 2.824, 1.236], [3.456, 7.936, 7.735], [6.9, 9.626, 9.148], [1.574, 6.519, 2.776], [7.835, 4.216, 2.988], [8.93, 9.534, 0.416]]}}, "structure_relaxed_by_dft": {"cubic_cell_side_angstrom": 10.794, "positions_angstrom": {"Al": [[0.314, 0.898, 2.946], [7.011, 8.132, 9.987], [10.573, 6.556, 2.904], [7.938, 3.842, 1.302], [0.124, 4.142, 0.847], [9.758, 9.069, 2.005], [5.421, 2.999, 10.623], [9.227, 10.327, 9.692], [7.306, 5.552, 9.597], [2.853, 6.246, 1.485], [2.98, 3.101, 6.509], [0.307, 7.547, 7.689], [4.011, 0.786, 1.971], [10.021, 6.934, 10.413], [5.054, 4.22, 7.893], [3.06, 6.31, 6.702], [2.445, 2.559, 0.968], [9.333, 4.459, 3.966], [4.616, 6.733, 3.973], [10.104, 2.024, 10.089], [8.505, 1.636, 4.576], [4.797, 8.794, 1.225], [7.445, 9.885, 7.473], [2.774, 0.663, 4.774], [4.243, 7.234, 9.259], [2.583, 9.287, 7.107]], "La": [[7.494, 2.407, 7.995], [5.649, 3.492, 3.882], [2.009, 4.167, 3.655], [0.262, 0.744, 7.287], [2.233, 4.55, 9.452], [2.149, 8.686, 3.703], [7.346, 6.217, 6.45], [4.658, 0.136, 8.819], [7.549, 0.545, 1.417], [10.397, 4.473, 7.042], [1.737, 9.666, 10.614], [7.328, 6.855, 2.486], [9.465, 8.927, 5.3], [5.793, 10.113, 4.677]], "O": [[10.695, 8.288, 3.518], [3.14, 4.714, 5.812], [4.248, 8.891, 10.179], [2.297, 10.471, 8.362], [9.645, 7.012, 6.859], [9.825, 2.498, 8.351], [8.267, 9.256, 3.046], [9.004, 0.469, 5.78], [3.115, 8.196, 1.619], [3.433, 7.232, 5.181], [6.097, 5.953, 4.463], [8.193, 4.858, 8.188], [4.064, 5.646, 8.077], [6.048, 6.879, 9.106], [0.036, 0.344, 9.74], [6.351, 8.08, 0.792], [3.989, 2.845, 7.894], [9.928, 7.342, 1.373], [3.288, 6.361, 10.527], [5.339, 10.512, 1.554], [3.71, 3.198, 10.618], [1.049, 0.392, 4.549], [0.128, 4.532, 4.849], [6.047, 4.162, 9.395], [6.129, 4.048, 6.542], [9.084, 6.31, 4.08], [8.485, 1.103, 10.073], [1.364, 2.829, 7.076], [0.379, 10.219, 1.923], [6.328, 0.38, 7.004], [3.944, 2.496, 2.358], [9.154, 9.935, 7.967], [5.221, 8.228, 3.209], [2.887, 0.758, 0.622], [9.409, 1.344, 3.088], [8.707, 3.281, 5.277], [0.917, 2.786, 10.588], [10.32, 4.801, 2.404], [10.774, 5.356, 10.304], [3.417, 2.217, 5.078], [7.502, 5.334, 0.551], [9.379, 3.136, 0.581], [1.967, 4.529, 1.207], [4.067, 5.628, 2.709], [7.17, 8.695, 6.161], [0.949, 8.833, 6.59], [3.42, 10.208, 5.874], [1.411, 6.153, 7.477], [3.556, 10.709, 3.409], [6.804, 1.348, 4.0], [1.26, 2.248, 2.38], [5.935, 1.581, 9.753], [0.255, 8.005, 9.41], [8.415, 7.097, 9.738], [6.498, 2.822, 1.23], [3.456, 7.938, 7.755], [6.856, 9.599, 9.103], [1.561, 6.5, 2.8], [7.809, 4.201, 3.01], [8.938, 9.537, 0.426]]}}, "run_times": ["melt and quench on the learned potential PET-MAD-S 1.6 (with VASP's single points, to correct its pressure), 6 runs (100 atoms): 4,801 to 5,242 s each on 4 vCPUs (AMD EPYC).", "r²SCAN+rVV10 relaxation in VASP, 6 runs (100 atoms): 450 to 1,632 s each on 16 vCPUs (AMD EPYC).", "r²SCAN response to a field in VASP, 4 runs (100 atoms): 1,415 to 2,348 s each on 16 vCPUs (AMD EPYC).", "r²SCAN+rVV10 force constants in VASP, 4 runs (100 atoms): 585 to 929 s each on 16 vCPUs (AMD EPYC, Intel Xeon).", "r²SCAN+rVV10 elastic constants in VASP, 6 runs (100 atoms): 993 to 2,954 s each on 16 vCPUs (AMD EPYC, Intel Xeon).", "HSE06 levels in VASP, 4 runs (100 atoms): 166 to 208 s each on 16 vCPUs (AMD EPYC).", "r²SCAN optical spectrum in VASP, 4 runs (100 atoms): 697 to 1,065 s each on 16 vCPUs (AMD EPYC).", "a step, with no result: 4,207 s on 16 vCPUs (AMD EPYC)."]}